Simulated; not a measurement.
{"formula": "Cu3InTiTe4", "space_group": "P2_1/m", "property": "point defect", "of": {"defect": "Ti vacancy"}, "method": {"name": "r²SCAN+rVV10 supercell at one k-point, searched from several starting structures in PBEsol, corrected for its size, and set against HSE06's band edges", "program": "VASP 6.6.1, with our DFT code for the band edges and the permittivity, and pydefect 0.10.1 for the correction"}, "notes": ["Charges from +2 to −4 were calculated, in a supercell of 54 atoms whose images lie 10.0 Å apart. There, at one mean-value k-point, away from Γ, VASP relaxed 51 defect structures with PBEsol, and then, with r²SCAN+rVV10, the best at each charge that the defect held. A relaxation stops, often at its first step in the second functional, once it is predicted to gain under 4 meV more in the first or 8 meV in the second, and that gain is counted. One that runs out of steps may have up to 50 meV left. The size correction (after Kumagai and Oba) uses a static permittivity taken as 25 to 65 by axis. In our DFT code's perturbation theory with r²SCAN a polar vibration is imaginary, at 40i cm⁻¹, so the crystal has no static permittivity of its own, and that vibration is taken as real and very soft.", "The remaining notes are on the crystal's structure and ground state.", "r²SCAN+rVV10 puts Cu's and Ag's filled d levels too high, so such a compound's gap is typically 0.6 to 1.1 eV too narrow, and can close."], "caution": "Some of these results are doubtful; see the notes after them.", "structure": {"cell": {"a": 5.996, "b": 8.028, "c": 10.126, "beta": 105.12}, "sites": [["Cu", "2e", 0.1653, 0.25, 0.3146], ["Cu", "4f", 0.2123, 0.009, 0.4991], ["In", "2e", 0.7214, 0.25, 0.9084], ["Ti", "2e", 0.6513, 0.25, 0.2905], ["Te", "2e", 0.2944, 0.25, 0.0847], ["Te", "2e", 0.5326, 0.25, 0.5273], ["Te", "4f", 0.1049, 0.0146, 0.7305]], "relaxed_in": "r²SCAN+rVV10", "starting_structure": "a calculated one from the Open Quantum Materials Database"}, "values": {"host_band_gap_eV": 0.95, "stable_charges": [0, -2, -4], "further_charges_may_be_stable": true, "transition_levels": [{"charges": "0/-2", "above_valence_band_eV": 0.3, "below_conduction_band_eV": 0.65}, {"charges": "-2/-4", "above_valence_band_eV": 0.74, "below_conduction_band_eV": 0.21}], "formation_energy_with_fermi_level_at_valence_band_top_eV": {"+2": 1.93, "+1": 1.79, "0": 1.61, "-1": 1.97, "-2": 2.21, "-3": 3.03, "-4": 3.69}, "formation_energy_with_fermi_level_in_mid_gap_eV": 1.26, "growth_for_these_energies": {"favours_the_defect": "most", "chemical_potentials_from_elements_at_0_K_eV": {"Ti": -1.66}, "in_equilibrium_with": ["the phases into which the crystal would decompose, in its place", "elemental Cu", "solid TiTe₂ from the Materials Project", "solid Cu₂TiTe₃ from the Materials Project"]}, "opposite_growth": {"chemical_potentials_from_elements_at_0_K_eV": {"Ti": -1.58}, "in_equilibrium_with": ["the phases into which the crystal would decompose, in its place", "elemental Cu", "solid TiTe₂ from the Materials Project", "solid CuInTe₂ from the Materials Project", "solid InTe (structure by analogy)"], "adds_to_formation_energy_eV": 0.07}, "capture_of_a_carrier": {"charge_before": 0, "captures": "electron", "zero_phonon_line_eV": 0.59, "relaxation_energy_eV": 0.38, "mean_phonon_energy_meV": 9, "huang_rhys_factor": 41.4, "classical_barrier_to_nonradiative_capture_eV": 0.03, "emission_peak_if_radiative_eV": null, "emission_width_at_300_K_eV": null}}, "ground_state": {"method": "r²SCAN+rVV10", "program": "our DFT code", "energy_above_hull_meV_per_atom": 125, "magnetic_order": "none"}, "notes_on_the_results": {"notes": ["By its imaginary polar vibration the perfect crystal would distort at 0 K, and these numbers are for the undistorted form.", "Aligned by the mean electrostatic potential, HSE06's valence-band top lies 0.35 eV below r²SCAN+rVV10's, and its conduction-band bottom 0.08 eV above r²SCAN+rVV10's, whose gap is 0.53 eV with the supercell's settings. These values leave out spin–orbit coupling, which narrows the ground state's gap by 0.02 eV. Unless it is said below, a deep level stays put while those edges move, so its depth changes by that edge's shift.", "The level (0/−2) takes more than one electron at once, but there the charge −1 lies 0.06 eV higher, so near that a negative U isn't shown. The level (−2/−4) takes more than one electron at once, but there the charge −3 lies 0.08 eV higher, so near that a negative U isn't shown. No positive state was found to be stable in the gap (though the crossing (+1/0) lies only 0.18 eV inside the valence band).", "At a charge of −4, one In atom nearby moves 1.2 Å towards the site, and then has 4 Te at 3.06 to 3.43 Å and 1 Cu at 3.47 Å, while one other In atom moves 0.7 Å towards the site. At a charge of −2, one Te atom nearby moves 1.2 Å, and then has 1 Cu at 2.65 Å, 1 Te at 2.89 Å and 2 In at 3.08 to 3.33 Å. At a charge of 0, one In atom nearby moves 1.2 Å, and then has 4 Te at 2.90 to 3.02 Å, and two Te have formed a bond of 2.95 Å.", "At a charge of +2 it or the atoms near it can rearrange, but the best such structure that was found misses being stable by 0.32 eV where it comes nearest: one Te atom nearby moves 2.1 Å, into the empty site, and then has 2 Cu at 2.68 to 2.94 Å and 3 Te at 2.86 to 3.10 Å.", "These energies put the crystal 125 meV per atom above its competing phases of other formulas, so it is taken as level with them, which narrows the chemical potentials' range or fixes them.", "At a charge of 0 the defect can capture an electron from the conduction-band bottom, which frees 0.59 eV. The atoms then move, by 10.0 amu^½ Å in mass-weighted distance, and give 0.38 eV to phonons, so the emission peaks at 0.21 eV. Of that relaxation, 0.07 eV is the correction for the cell's size, mostly for the ions' polarisation beyond it. The motion and its forces are only those within the cell. By the forces that set off that motion, the phonons' mean energy is 9 meV, and so the Huang–Rhys factor is 41. That makes the band 0.14 eV wide at half its height in the cold, and 0.33 eV at 300 K. The two states' parabolas cross 0.03 eV up, which is the classical barrier to capture without light. Any error in HSE06's gap passes into these energies. This capture is at the level (0/−1), 0.36 eV above the valence-band top and 0.59 eV below the conduction-band bottom. That isn't among the levels above, since the state at a charge of −1 misses being stable by 0.06 eV where it comes nearest. In that state, with one unpaired electron and 54% of the atoms' spin on two Te, one In and one Cu, its 4 nearest Te (at first 2.57 to 2.67 Å away) move by up to 0.3 Å outwards and 0.7 Å inwards, and its 4 nearest Cu (at first 2.94 to 3.03 Å away) move by up to 0.4 Å outwards and 0.1 Å inwards, and two Te have formed a bond of 2.98 Å. Stiff modes rule the phonons' mean energy, so the Huang–Rhys factor is a lower bound. By these energies so much of what the capture frees goes to phonons that it would hardly give light, so its peak and width are only for information. In our tests in GaN, this method's emission peaks were 0.15 to 0.9 eV too low.", "At a charge of +2 at least one starting structure didn't settle, or rearranged the whole cell, and is left out. At a charge of −2 or above, the vacancy's holes can bond the anions around it in many ways. So further starting structures brought those anions together, or moved one towards the empty site. The most promising new structures, if any, were also relaxed in r²SCAN+rVV10, and count where it finds them clearly lower. A still lower one isn't ruled out. That near the conduction-band bottom, and at so high a charge, (−2/−4) may not lie in the gap at all, given the error of the correction for the cell's size.", "With the Fermi level less than 0.03 eV below the conduction-band bottom its energy is below zero, so it would form until it had pushed the Fermi level back. No growth is in equilibrium with so unstable a crystal. Its own atoms' chemical potentials are on average 0.12 eV higher than those that are used, and one element's may be many times that, which would shift the formation energies, but not the levels.", "At a charge of +1, where it isn't stable, the last carriers may be the band's own, which only so small a cell holds near the defect. Only the nearest neighbours are listed, so longer bonds may be left out."], "on_the_method": {"known_error": "This sort of defect wasn't checked systematically, but donors' levels deeper than 0.1 eV were 0.4 eV from measured ones on average, and anion vacancies' 0.6 eV; formation energies were 0.5 eV off for Schottky and Frenkel pairs, nearly all in halides, and a like calculation of neutral oxygen vacancies was 0.8 eV off."}}, "run_times": {"this_property": ["Our DFT code, r²SCAN single point (18 atoms, 24 k-points): 23 s on 4 vCPUs (Intel Xeon).", "Our DFT code, r²SCAN single point (18 atoms, 90 k-points): 14 s on 16 vCPUs (AMD EPYC).", "Our DFT code, r²SCAN single point with band energies, 4 runs (18 atoms, 54 k-points): from 9 s (bands at 10 k-points) to 33 s (bands at 102 k-points) on 16 vCPUs, summing to 71 s.", "Our DFT code, r²SCAN single point with band energies (18 atoms, 40 k-points, bands at 4 k-points): 43 s on 4 vCPUs (Intel Xeon).", "Our DFT code, HSE06 single point with band energies (18 atoms, 36 k-points, bands at 4 k-points): 7.8 min on 32 vCPUs (Intel Xeon).", "Our DFT code, HSE06 single point (18 atoms, 36 k-points): 4.8 min on 32 vCPUs (Intel Xeon).", "Our DFT code, r²SCAN DFPT Γ-point phonons, permittivity and Born charges with their ground state (18 atoms, 54 k-points, further k-points of its own for the field's response): 3.8 min on 16 vCPUs (AMD EPYC).", "pydefect, finite-size charge corrections, 49 runs: 1 to 4 s each on 4 vCPUs, summing to 2.1 min.", "Its runs, timed or not, include those on the perfect crystal, and any on an element, but not those behind its hull of competing phases."]}}